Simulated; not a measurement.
{"formula": "Pd8BiSb2", "space_group": "P-1", "property": "relaxed structure and formation energy", "method": {"name": "r²SCAN", "program": "dft", "known_error": "On compounds other than oxides and halides in our tests, it missed measured formation enthalpies by 0.06 eV per atom and volumes by 1.6% on average. Its competing phases and elements may have used any of our builds. Put on one zero, their energies agreed within 0.13 meV per atom in nine of ten, but about one magnetic run in fifty ended in another state."}, "notes": ["A learned potential took the relaxation's first steps, and DFT finished it. No distortion of lower symmetry was looked for, except any that an order of spins or orbitals brings, so the crystal may be unstable against one.", "The values with spin–orbit coupling rest on a further run, with no atom moved. All the others leave it out. In our tests on four compounds of Pb, formation energies lay 0.12 eV per atom below measured enthalpies on average without the coupling, and 0.03 below with it.", "The hull is built from a list of measured and predicted phases of these elements, in the same method. Most of those were relaxed by a learned potential and then loosely by DFT, which in a few left the potential's cell as it was.", "In our tests the cohesive energies of 22 transition metals missed by 0.4 eV per atom on average, and a compound carries its elements' errors in proportion.", "Without spin–orbit coupling, which lowers free atoms of Tl, Pb, Bi and Po, the cohesive energy is too high.", "The states at the Fermi level are averaged over about 0.1 eV.", "A label such as Pd1 counts that element's sites, in the structure's order.", "The formation energy is relative to fcc Pd (ferromagnetic in r²SCAN, unlike the real metal; the moments lower that metal by about 10 meV per Pd atom), rhombohedral Bi and rhombohedral Sb.", "Our list of phases has no other structure of this formula, so none was compared."], "values": {"formation_energy_eV_per_atom": -0.374, "energy_above_hull_meV_per_atom": 11, "cohesive_energy_eV_per_atom": 4.03, "band_gap_eV": 0.0, "states_at_fermi_level_per_eV_per_atom": 0.29, "unenhanced_sommerfeld_coefficient_mJ_per_K2_per_mol_of_atoms": 0.68, "density_g_per_cm3": 11.33, "volume_Å3_per_atom": 17.37, "magnetic_order": "none", "formation_energy_with_spin_orbit_eV_per_atom": -0.35, "band_gap_with_spin_orbit_eV": 0.0, "states_at_fermi_level_with_spin_orbit_per_eV_per_atom": 0.29, "dimensions_of_bonding": 3, "is_polar": false, "nearest_neighbours_Å": {"Pd–Sb": 2.58, "Pd–Bi": 2.69}, "neighbours": {"Pd1": "2 Sb at 2.60 and 2.65 Å, 8 Pd at 2.81 to 3.11 Å and 1 Bi at 2.91 Å", "Pd2": "3 Sb (1 at 2.64, 1 at 2.68 and 1 at 2.78 Å), 8 Pd at 2.81 to 3.08 Å and 1 Bi at 2.92 Å", "Pd3": "2 Sb at 2.58 and 2.64 Å, 1 Bi at 2.69 Å and 7 Pd at 2.75 to 3.07 Å", "Pd4": "2 Sb at 2.80 and 3.09 Å, 9 Pd at 2.86 to 3.27 Å and 2 Bi at 2.91 and 2.98 Å", "Bi": "10 Pd at 2.69 to 2.98 Å", "Sb": "9 Pd at 2.58 to 3.09 Å"}, "lowest_mixture_of_other_formulas": [{"formula": "Pd20Sb7", "space_group": "R-3", "share_of_atoms": 0.701, "formation_energy_eV_per_atom": -0.439, "structure_is_from": "the Materials Project"}, {"formula": "Pd5Bi2", "space_group": "C2/m", "share_of_atoms": 0.273, "formation_energy_eV_per_atom": -0.256, "structure_is_from": "the Materials Project"}, {"formula": "PdBi", "space_group": "P6_3/mmc", "share_of_atoms": 0.026, "formation_energy_eV_per_atom": -0.298, "structure_is_from": "the Materials Project"}], "energy_above_that_mixture_meV_per_atom": 11}, "structure": {"cell": {"a": 4.892, "b": 5.773, "c": 7.613, "alpha": 108.57, "beta": 105.94, "gamma": 96.57}, "sites": [["Pd", "2i", 0.1951, 0.9465, 0.3799], ["Pd", "2i", 0.2026, 0.4519, 0.3549], ["Pd", "2i", 0.2722, 0.6272, 0.026], ["Pd", "2i", 0.372, 0.8723, 0.7606], ["Bi", "1a", 0, 0, 0], ["Sb", "2i", 0.2981, 0.3574, 0.6813]], "relaxed_in": "r²SCAN", "before_relaxation": {"source": "a calculated one from the Alexandria database", "space_group": "P-1", "cell": {"a": 4.961, "b": 5.803, "c": 7.657, "alpha": 108.34, "beta": 105.94, "gamma": 97.03}, "sites": [["Pd", "2i", 0.1963, 0.9491, 0.3807], ["Pd", "2i", 0.2055, 0.4532, 0.3543], ["Pd", "2i", 0.2733, 0.6269, 0.0284], ["Pd", "2i", 0.3685, 0.8721, 0.7589], ["Bi", "1a", 0, 0, 0], ["Sb", "2i", 0.2941, 0.3592, 0.6822]]}}, "notes_on_the_results": {"notes": ["No lower state came from starting with parallel spins."]}, "run_times": {"relaxation_and_ground_state": ["The learned potential PET-MAD, first guess at the structure, which DFT may not use (11 atoms): 11 s on 4 vCPUs (AMD EPYC).", "r²SCAN single point, 3 runs (11 atoms): from 22 s (60 k-points, spin-polarised) to 50 s (210 k-points, spin-polarised, light settings) on 4 vCPUs, summing to 97 s.", "r²SCAN single point, 2 runs (11 atoms): 9 s (210 k-points, spin-polarised, light settings) and 15 s (560 k-points) on 16 vCPUs (AMD EPYC).", "r²SCAN relaxation (11 atoms, 240 k-points, 5 steps): 28 s on 16 vCPUs (Intel Xeon).", "r²SCAN single point with band energies (11 atoms, 270 k-points, bands at 697 k-points): 61 s on 16 vCPUs (AMD EPYC).", "r²SCAN single point with density of states (11 atoms, 112 k-points, 896-point k-mesh for the density of states): 46 s on 4 vCPUs (Intel Xeon 6975P-C).", "r²SCAN+SOC single point with density of states (11 atoms, 112 k-points, 896-point k-mesh for the density of states): 63 s on 16 vCPUs (AMD EPYC).", "Together these used 57 vCPU-minutes."]}}